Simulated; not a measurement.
{"formula": "NbOBr2", "space_group": "C2", "property": "piezoelectric response", "method": {"name": "r²SCAN+rVV10, from the Berry phases and stresses of strained cells, the Born charges and the vibrations at Γ, at 0 K, with the response to a field in r²SCAN", "program": "dft", "known_error": "In our tests of r²SCAN on three crystals like wurtzite, d₃₃ was 2 to 20% from the measured one, and a soft crystal's coefficients, or those whose electrons' and atoms' parts largely cancel, can be much further off."}, "notes": ["The coefficients are the independent ones of one domain, in Voigt's notation, with x along a and y in the plane of a and b. e is for a held strain, and d for a free crystal. Both change sign in the inverted crystal."], "caution": "The crystal's structure or ground state is in some doubt; see the notes after the results.", "structure": {"cell": {"a": 13.946, "b": 3.874, "c": 7.015, "beta": 105.41}, "sites": [["Nb", "4c", 0.0004, 0, 0.2858], ["O", "4c", 0.001, 0.5308, 0.2789], ["Br", "4c", 0.1323, 0.0418, 0.0688], ["Br", "4c", 0.1557, 0.0362, 0.584]], "relaxed_in": "r²SCAN+rVV10", "starting_structure": "a calculated one from the Materials Project"}, "values": {"largest_longitudinal_e_C_per_m2": 5.36, "largest_longitudinal_d_pC_per_N": 32.6, "largest_shear_d_pC_per_N": 31.9, "size_of_hydrostatic_d_pC_per_N": 20.2, "largest_longitudinal_g_mV_m_per_N": 91.5, "largest_thickness_coupling_k2_percent": 48.5, "largest_shear_thickness_coupling_k2_percent": 38.0, "largest_clamped_film_e31f_C_per_m2": 0.9, "largest_harvesting_figure_GPa": 8.9, "e_C_per_m2": {"e14": 0.03, "e16": -0.02, "e21": 0.03, "e22": -5.36, "e23": 0.12, "e25": -0.02, "e34": -0.12, "e36": 0.03}, "d_pC_per_N": {"d14": 1.1, "d16": -1.4, "d21": 8.9, "d22": -32.6, "d23": 3.6, "d25": 2.2, "d34": -4.8, "d36": 1.3}, "elastic_constants_GPa": {"C11": 28.3, "C12": 8.6, "C13": 18.0, "C22": 168, "C23": 11.6, "C33": 104, "C44": 23.5, "C55": 18.3, "C66": 12.7, "C15": -3.9, "C25": -0.8, "C35": -15.6, "C46": -3.1}}, "ground_state": {"method": "r²SCAN+rVV10", "program": "dft", "energy_above_hull_meV_per_atom": 0, "magnetic_order": "none"}, "notes_on_the_results": {"notes": ["The longitudinal e is largest in size along b, at −5.36 C/m². Of that, +0.01 comes from the electrons with the atoms held, and −5.37 from the atoms' shifts, to which the vibration at 508 cm⁻¹ (91% O, by kinetic energy) gives −3.40.", "A plate's most nearly longitudinal thickness vibration has a coupling k² of up to 48.5%, with the plate's normal along b. Along it, the static permittivity with the cell held is 20.5, and the stiffness against stretching is 168 GPa. A shear thickness vibration's k² is up to 38.0%, with the normal along (x, y, z) = (0.76, 0.64, 0.16). Its motion is along (x, y, z) = (0.10, 1.00, 0.01), with an e of 2.16 C/m² in size and a stiffness at zero field of 76.4 GPa. The static permittivity along that normal is 11.3.", "In a film that its substrate holds in the plane, the transverse coefficient e₃₁,f, which is the charge on its faces for a stretch in the plane, is up to 0.90 C/m² in size, with the film's normal along (x, y, z) = (−0.22, 0.37, 0.90). With that normal, e₃₁,f is −0.90 C/m² for a stretch along (x, y, z) = (0.09, 0.93, −0.36), against +0.04 for one across that. Of the −0.90, +0.08 comes from the electrons with the atoms held, and −0.98 from the atoms' shifts, to which the vibration at 508 cm⁻¹ (91% O, by kinetic energy) gives −0.69. The harvesting figure e₃₁,f²/ε is up to 8.9 GPa, with the normal along (x, y, z) = (0.94, 0.21, 0.27), where e₃₁,f is 0.69 C/m² in size and the film's relative permittivity is 6.1.", "In size, the largest longitudinal d is 32.6 pC/N, along b. The largest voltage coefficient g of a plate with electrodes on its faces, which is d over the free crystal's permittivity, both along its normal, is 91.5 mV m/N, along b. The largest shear coefficient of any cut is 31.9 pC/N in size, with the field along (x, y, z) = (0.57, 0.81, 0.12), and the shear in a plane that contains the field. The hydrostatic coefficient, which is the polarisation that an equal pressure on all sides gives, is 20.2 pC/N in size. For a field along the polar axis, in whichever sense gives the larger result, the least of the three principal strain coefficients is −9.1 pC/N.", "The remaining notes are on the crystal's structure and ground state.", "At its size, the gap in r²SCAN+rVV10 is typically 20 to 40% too narrow, by our tests, and can be under half the real one."]}, "run_times": {"this_property": ["r²SCAN+rVV10 finite-difference Γ-point phonons with their ground state (8 atoms, 135 k-points): 74 s on 16 vCPUs (AMD EPYC).", "r²SCAN DFPT permittivity and Born charges with their ground state (8 atoms, 135 k-points, further k-points of its own for the field's response): 33 s on 16 vCPUs (AMD EPYC).", "r²SCAN+rVV10 single point with Berry-phase polarisation, 9 runs (8 atoms, 405 k-points): 8 to 18 s each on 16 vCPUs (AMD EPYC), summing to 1.9 min.", "Together these used 59 vCPU-minutes."]}}